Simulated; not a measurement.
{"formula": "Mg2Pd4Ag3", "space_group": "C2/m", "property": "optical response and colour of a metal", "method": {"name": "r²SCAN", "program": "dft", "known_error": "In our tests on 21 metals, its reflectance near 633 nm missed the measured one by 4 percentage points in the median, but by 19 to 28 in copper, TiN and AuAl₂, and in an earlier test by 38 in VN."}, "notes": ["The spectrum is that of independent particles, without local fields or spin–orbit coupling. The free electrons' damping isn't calculated, but taken as 0.1 eV. The transitions between bands are smeared by 0.1 eV, and their lifetimes, which would smooth peaks and dips, are left out.", "A reflectance is a flat surface's at normal incidence, and the colour is that of its mirror reflection in daylight. They and ε are means over polarisations. The film is free-standing and has that mean ε, and the sunlight is AM1.5G. The sphere is far smaller than the wavelength, and a value for a range is a mean over photon energy.", "r²SCAN puts the filled d bands of Ag too high, so any transitions from them begin too low, in a true metal by some tenths of an eV.", "The lowest plasmon is taken as the first energy at which ε₁ rises through zero with an ε₂ under 2, or under 5 if that zero is sharp."], "structure": {"cell": {"a": 8.716, "b": 4.056, "c": 8.461, "beta": 105.46}, "sites": [["Mg", "4i", 0.3314, 0, 0.7862], ["Pd", "4i", 0.003, 0, 0.332], ["Pd", "4i", 0.3346, 0, 0.113], ["Ag", "2a", 0, 0, 0], ["Ag", "4i", 0.336, 0, 0.4456]], "relaxed_in": "r²SCAN", "starting_structure": "a calculated one from the Alexandria database"}, "values": {"unscreened_plasma_energy_of_free_electrons_eV": 5.89, "least_unscreened_plasma_energy_over_polarisations_eV": 5.2, "polarisation_of_plasmon_and_onset": "in the direction in which the crystal conducts best", "lowest_plasmon_eV": null, "interband_onset_eV": null, "reflectance_percent": {"450 nm": 52, "550 nm": 58, "633 nm": 61, "650 nm": 62}, "permittivity_at_633_nm": {"ε1": -7.6, "ε2": 14}, "interband_ε2": {"0.5 eV": 73, "0.75 eV": 29, "1 eV": 20, "1.25 eV": 17, "1.5 eV": 14, "2 eV": 13, "3 eV": 8.5, "5 eV": 4.2}, "plasmonic_quality_−ε1/ε2_at_633_nm": 0.55, "colour_CIELAB": {"L*": 81, "a*": 0, "b*": 6, "C*": 6}, "sunlight_absorbed_by_an_opaque_piece_percent": 33, "daylight_through_a_10_nm_film_percent": 33, "width_of_hyperbolic_range_eV": 0.0, "absorption_of_a_small_sphere_in_water_um2_per_um3": {"400 to 700 nm": 24, "700 to 1350 nm": 5.5}, "mean_interband_ε2_from_800_to_2500_nm": 25}, "ground_state": {"method": "r²SCAN", "program": "dft", "energy_above_hull_meV_per_atom": 34, "magnetic_order": "none"}, "notes_on_the_results": {"notes": ["The free electrons' plasma energy is 5.89 eV (6.7 at 29° from a, 5.7 at 44° from c and 5.2 along b). The plasmon is given for light polarised in the direction in which the crystal conducts best. That polarisation's ε₁ first rises through zero at 6.97 eV, but with an ε₂ of 2.3 that is too damped to count as a plasmon. With such a loss a zero counts only if its width is under a fifth of its energy, and this one's width is 5.18 eV. That polarisation has no plasmon up to 24 eV.", "For light polarised in the direction in which the crystal conducts best, the ε₂ of the transitions between bands is already over 1 at 0.3 eV, the lowest energy that is looked at, so no onset is given.", "At 633 nm, depending on the polarisation, the reflectance runs from 59 to 63%, a contrast of 4 points.", "The absorption of a small sphere of it in water has no strong, clear peak between 0.5 and 5 eV, but rises to 107 μm² per μm³ by 5 eV. The sphere's plasmon needs ε₁ near −3.5 and a small ε₂.", "From 6.61 eV to 6.97 eV, ε₁ is negative for one polarisation and positive for another. But to count as hyperbolic it has to be larger in size than ε₂ in both, and no such range is 0.05 eV wide. Within that stretch it comes nearest at 6.85 eV, where ε is −0.13 + 2.3i at 15° from a and 0.15 + 2.7i at 30° from c."]}, "run_times": {"this_property": ["r²SCAN single point with independent-particle optics (9 atoms, 480 k-points, 240-point k-mesh for the optics, 140 bands, k·p interpolation between the k-points): 43 s on 16 vCPUs (Intel Xeon)."]}}